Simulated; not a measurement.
{"formula": "Cu2GeS3", "space_group": "Cc", "property": "relaxed structure and ground state", "method": {"name": "PBE0", "program": "dft", "in_general": "The crystal is relaxed with density functional theory in a plane-wave PAW code, using PBE0, a hybrid functional with a quarter of exact exchange, with spin. DFT starts from a learned potential's guess (PET-MAD or PET-OMat) where that lies near the starting structure, and from the starting structure too where the guess goes far. A few collinear magnetic orders are tried wherever a moment survives, and the relaxation keeps the starting symmetry unless such an order lowers it. All this is at 0 K, for perfectly ordered crystals, without zero-point energy, spin–orbit coupling, a Hubbard U or long-range dispersion forces. Here r²SCAN relaxes each crystal first and searches its magnetic orders. PBE0 then relaxes it again on a coarser k-mesh, and its energy is corrected to the usual mesh by the change that r²SCAN shows between the two. In HSE06, where we tested it, that leaves an error of about 2 meV per atom in an insulator, and up to 20 in a metal. Where both functionals give a crystal no moments and a gap of over 0.15 eV, and r²SCAN shows that the coarser mesh displaces its structure, that is corrected in the same way."}, "structure": {"cell": {"a": 6.456, "b": 11.32, "c": 6.442, "beta": 108.49}, "sites": [["Cu", "4a", 0, 0.0868, 0], ["Cu", "4a", 0.0071, 0.252, 0.4991], ["Ge", "4a", 0.025, 0.4139, 0.0207], ["S", "4a", 0.3867, 0.079, 0.1402], ["S", "4a", 0.3845, 0.2427, 0.6237], ["S", "4a", 0.382, 0.4161, 0.1213]], "relaxed_in": "PBE0", "starting_structure": "a calculated one from the Materials Project", "before_relaxation": {"space_group": "Cc", "cell": {"a": 6.418, "b": 11.203, "c": 6.44, "beta": 109.07}, "sites": [["Cu", "4a", 0, 0.085, 0], ["Cu", "4a", 0.0053, 0.2519, 0.5002], ["Ge", "4a", 0.0206, 0.4126, 0.0192], ["S", "4a", 0.3801, 0.0823, 0.1335], ["S", "4a", 0.3818, 0.2471, 0.6272], ["S", "4a", 0.3846, 0.4156, 0.1247]]}}, "values": {"volume_Å3_per_atom": 18.61, "density_g_per_cm3": 4.4, "formation_energy_eV_per_atom": -0.442, "band_gap_eV": 2.02, "least_direct_gap_eV": 2.02, "magnetic_order": "none"}, "notes_on_the_results": {"notes": ["Relaxed Cu₂GeS₃: space group Cc, 12 atoms in the primitive cell, 18.61 Å³ per atom, 4.40 g/cm³", "Neighbours: Cu1 has 4 S (2 at 2.30, 1 at 2.31 and 1 at 2.37 Å) [CuS₄ tetrahedron, angles 105 to 114°]. Cu2 has 4 S at 2.29 to 2.35 Å [CuS₄ tetrahedron]. Ge has 4 S (2 at 2.19, 1 at 2.31 and 1 at 2.33 Å) [GeS₄ tetrahedron, angles 105 to 115°]. S1 has 2 Ge at 2.31 and 2.33 Å and 2 Cu at 2.35 and 2.37 Å. S2 has 1 Ge at 2.19 Å and 3 Cu (1 at 2.29, 1 at 2.30 and 1 at 2.31 Å). S3 has 1 Ge at 2.19 Å and 3 Cu (2 at 2.30 and 1 at 2.31 Å). The shortest Cu–Ge distance is 3.60 Å, Cu–Cu 3.67 Å and Ge–Ge 3.76 Å.", "Formation energy: −0.442 eV per atom, from fcc Cu (space group Fm-3m), Ge (space group Fd-3m) and orthorhombic S₈ (space group Fddd).", "Magnetism: no moments. No lower state with moments came from a search in r²SCAN, or from a start with high spins in PBE0.", "r²SCAN had relaxed the crystal to 18.28 Å³ per atom.", "Band gap (PBE0): 2.02 eV, direct, at Γ. On this structure r²SCAN's gap is 0.55 eV, and direct."]}, "run_times": {"this_calculation": ["r²SCAN single point, 5 runs (12 atoms): from 10 s (36 k-points, spin-polarised) to 53 s (192 k-points) on 4 vCPUs, summing to 2.4 min.", "r²SCAN relaxation (12 atoms, 100 k-points, 4 steps): 6 s on 16 vCPUs (AMD EPYC).", "PBE0 single point, 3 runs (12 atoms): from 22 s (36 k-points) to 40 s (36 k-points, spin-polarised) on 16 vCPUs (AMD EPYC), summing to 88 s.", "PBE0 single point, 2 runs (12 atoms, 36 k-points): 47 s and 2.8 min (spin-polarised) on 16 vCPUs (AMD EPYC).", "PBEsol+U single point (12 atoms, 18 k-points, spin-polarised): 16 s on 4 vCPUs (AMD EPYC).", "PBE0 relaxation (12 atoms, 36 k-points, 6 steps): 3.5 min on 16 vCPUs (Intel Xeon).", "r²SCAN single point with band energies (12 atoms, 108 k-points, bands at 193 k-points): 16 s on 16 vCPUs (AMD EPYC).", "r²SCAN single point with band energies (12 atoms, 108 k-points, bands at 20 k-points): 33 s on 4 vCPUs (AMD EPYC).", "PBE0 single point with band energies (12 atoms, 80 k-points, bands at 3 k-points): 48 s on 16 vCPUs (AMD EPYC).", "Together these used 2.8 vCPU-hours."]}}